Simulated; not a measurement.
{"series": "Capture at the levels of B_Al–O_N in wurtzite AlN", "what_changes": "the charge", "about": "These values are gathered from the members' own records, and the series may have further members that aren't given here. A pair of members is compared in the methods that have both. The methods disagree on it if two put it in opposite orders, each by more than any stated margin, and it's otherwise too close to tell if one is within that margin. Signs are counted likewise. A percentage is null where the mean size is within the margin. Agreement between methods doesn't show that they're right.", "quantities": [{"quantity": "the level above the valence band, in eV", "methods_and_checks": ["DFT, in supercells of 120 to 224 sites, with the screened hybrid HSE06, r²SCAN with 1/ε∞ of exact exchange (DD-r²SCAN), the middle-range hybrid HISS and plain r²SCAN. Each has its own band edges and its own curves, along the line between the two charges' minima. A small v is a vacancy. HSE06's levels passed their lab check, missing 55 measured ones, mostly in Si, Ge and GaN, by 0.13 eV on average (10% of the gap), while HISS's and r²SCAN's failed it. HSE06's differences within a host missed by 0.14 eV, nearly their own mean size, its only three in oxides were about 0.4 eV too shallow, and no gate oxide or silicon nitride was checked."], "members": [{"member": "(+1/0)", "HSE06": 4.75, "DD-r²SCAN": 5.23, "HISS": 5.31, "r²SCAN": 4.11}, {"member": "(0/-1)", "HSE06": 5.06, "DD-r²SCAN": 5.7, "HISS": 5.66, "r²SCAN": 4.55}], "agreement": {"margin": 0.03, "all methods": {"on_each_member's_sign": {"agree": 2, "disagree": 0}, "on_each_pair's_order": {"disagree": 0}}, "DD-r²SCAN against HSE06": {"on_each_member's_sign": {"agree": 2, "disagree": 0}, "on_each_pair's_order": {"disagree": 0}, "mean_difference": 0.56, "mean_absolute_difference_as_percent_of_the_mean_size": 11.4, "mean_absolute_difference_in_changes_between_members_as_percent_of_their_mean_size": 51.6}, "HISS against HSE06": {"on_each_member's_sign": {"agree": 2, "disagree": 0}, "on_each_pair's_order": {"disagree": 0}, "mean_difference": 0.58, "mean_absolute_difference_as_percent_of_the_mean_size": 11.8, "mean_absolute_difference_in_changes_between_members_as_percent_of_their_mean_size": 12.9}, "r²SCAN against HSE06": {"on_each_member's_sign": {"agree": 2, "disagree": 0}, "on_each_pair's_order": {"disagree": 0}, "mean_difference": -0.575, "mean_absolute_difference_as_percent_of_the_mean_size": 11.7, "mean_absolute_difference_in_changes_between_members_as_percent_of_their_mean_size": 41.9}}}, {"quantity": "the mean of the two charges' relaxation energies, in eV", "methods_and_checks": ["DFT, in supercells of 120 to 224 sites, with the screened hybrid HSE06, r²SCAN with 1/ε∞ of exact exchange (DD-r²SCAN), the middle-range hybrid HISS and plain r²SCAN. Each has its own band edges and its own curves, along the line between the two charges' minima. A small v is a vacancy. These missed their lab check: 20 in HSE06, mostly in GaN, were too large by 0.17 eV on average (53% of their mean), as an offset and not a factor, though changes within a host were good to 28%."], "members": [{"member": "(+1/0)", "HSE06": 1.15, "DD-r²SCAN": 1.28, "HISS": 1.29, "r²SCAN": 1.17}, {"member": "(0/-1)", "HSE06": 1.27, "DD-r²SCAN": 1.37, "HISS": 1.43, "r²SCAN": 1.25}], "agreement": {"margin": 0.03, "all methods": {"on_each_member's_sign": {"agree": 2, "disagree": 0}, "on_each_pair's_order": {"disagree": 0}}, "DD-r²SCAN against HSE06": {"on_each_member's_sign": {"agree": 2, "disagree": 0}, "on_each_pair's_order": {"disagree": 0}, "mean_difference": 0.115, "mean_absolute_difference_as_percent_of_the_mean_size": 9.5, "mean_absolute_difference_in_changes_between_members_as_percent_of_their_mean_size": 25.0}, "HISS against HSE06": {"on_each_member's_sign": {"agree": 2, "disagree": 0}, "on_each_pair's_order": {"disagree": 0}, "mean_difference": 0.15, "mean_absolute_difference_as_percent_of_the_mean_size": 12.4, "mean_absolute_difference_in_changes_between_members_as_percent_of_their_mean_size": 16.7}, "r²SCAN against HSE06": {"on_each_member's_sign": {"agree": 2, "disagree": 0}, "on_each_pair's_order": {"disagree": 0}, "mean_difference": 0.0, "mean_absolute_difference_as_percent_of_the_mean_size": 1.7, "mean_absolute_difference_in_changes_between_members_as_percent_of_their_mean_size": 33.3}}}, {"quantity": "the classical barrier to capturing an electron, in eV, where the level is in the gap and the curves give one under 2.5", "methods_and_checks": ["DFT, in supercells of 120 to 224 sites, with the screened hybrid HSE06, r²SCAN with 1/ε∞ of exact exchange (DD-r²SCAN), the middle-range hybrid HISS and plain r²SCAN. Each has its own band edges and its own curves, along the line between the two charges' minima. A small v is a vacancy. These missed their lab check: half of 16 in HSE06 were 0.12 to 2.3 eV where the measured activation energy is under 0.09, so a high one doesn't show that the real capture is slow."], "members": [{"member": "(+1/0)", "HSE06": 0.0, "DD-r²SCAN": 0.09, "HISS": 0.04, "r²SCAN": 0.01}, {"member": "(0/-1)", "DD-r²SCAN": 0.03, "HISS": 0.03}]}, {"quantity": "the classical barrier to capturing a hole, in eV, where the level is in the gap and the curves give one under 2.5", "methods_and_checks": ["DFT, in supercells of 120 to 224 sites, with the screened hybrid HSE06, r²SCAN with 1/ε∞ of exact exchange (DD-r²SCAN), the middle-range hybrid HISS and plain r²SCAN. Each has its own band edges and its own curves, along the line between the two charges' minima. A small v is a vacancy. These missed their lab check: half of 16 in HSE06 were 0.12 to 2.3 eV where the measured activation energy is under 0.09, so a high one doesn't show that the real capture is slow."], "members": [{"member": "(+1/0)"}, {"member": "(0/-1)", "note": "HSE06's is over 2.5. r²SCAN's rests on an extended curve."}]}]}